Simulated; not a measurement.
{"what": "The passage of one Mo atom through monolayer 1T-ZrS₂ with one S vacancy in the upper face.", "series": ["Metals through monolayer 1T-ZrS₂ with one S vacancy in the upper face (the metal changes)", "Mo through openings in monolayer 1T-ZrS₂ (the opening changes)", "Mo through sheets with one chalcogen vacancy in the upper face (the sheet changes)"], "method": "Plane-wave PAW DFT in our DFT code, with a smooth cutoff about 450 eV, Gaussian smearing of 0.01 eV, a dipole correction and a search for lower electronic states at each minimum and top. Structures, and every value that names no other method, are from r²SCAN+rVV10 on Γ alone, at its own lattice constant. The values of HSE06+rVV10, rev-vdW-DF2, RPBE are single points at those structures, and not their own minima or saddles. HSE06's rVV10 has our DFT code's own fitted damping. RPBE has no dispersion. Each value under energies includes the change that r²SCAN+rVV10 gave on a Γ-centred 3×3 k-mesh. The periodic cell is neutral, with one guest, and the sheet free-standing, with no substrate, metal film or field. Energies are static, with no zero-point or thermal terms, and with collinear spin and no spin–orbit coupling.", "search": "The learned potential PET-MAD-S 1.6 proposed the structures: it dropped the atom on up to ten spots of each face (or of one, where they're alike) and put it at 16 random places in the sheet, all within 2.7 Å of the defect's middle, and relaxed 15 ways through, of which 3 had their minima relaxed in DFT. The minima and tops given here were then relaxed in r²SCAN+rVV10, with every atom free and the cell fixed, the tops by a climbing elastic band. The atom was also dropped into the widest channel in r²SCAN+rVV10 itself. The path is the lowest over all those hops, which may be joined through copies by symmetry. Hops that looked far lower than the highest weren't climbed. No path was tried on which the atom stays behind in place of one of the sheet's, so a lower route may exist. The landings and the path were chosen on the coarser k-mesh. In choosing the deepest minimum, one more within 0.15 eV of the lowest was also compared on the finer one.", "lab_check": "The barriers are unchecked, as we found no measured one for a metal's passage through a known opening. Against related measurements, mostly on supported sheets or bulk crystals, r²SCAN+rVV10 missed two of our marks. Taking a top under the free atom's energy plus 0.3 eV as passable, it gave 4 of 5 reported outcomes (3 of them inferred with DFT's help), but not the only one that was blocked, Au at bilayer silica. For K on graphene it gave a binding 46% (0.46 eV) stronger, and a height just over 7% lower, than those on graphite, against marks of 25% and 7%. It met our marks on 6 bond lengths in graphene's holes (1.2% off on average; 4 are EXAFS fits of N-doped carbon powders) and on adatoms' sites and magnetism (5 of 6 right, but not Co's site).", "known_errors": "The search can miss a lower path or minimum. A second one, with other random starts and twice the effort, moved 5 of 58 random cases' barriers by over 0.1 eV: one down by 0.4 eV (53%), and four up by 8 to 14%. Another learned potential led DFT to a barrier over 0.1 eV lower in 2 of 27 (by 4 to 5%), and to such a deeper minimum in 1 of 28 (by 7% of its binding). Cells about twice as large moved 10 barriers by 0.05 eV on average (1.5% of their mean, but 45% of the smallest), and their binding energies by up to 7%, though the cases that depend most on the k-mesh weren't among them. In 4 cases VASP, on the same structures, differed by up to 0.02 eV in the barrier (at most 8%) and up to 0.13 eV in the binding energy (29% of that one).", "definitions": "A minimum counts if the guest has pulled none of the sheet's atoms from its place and lies within 3.5 Å of the defect's axis, or else only where no other was found. A landing is the lowest such one that an atom dropped from that side relaxed into, which can lie within the sheet, or at which the proposed paths stopped at over 1.9 Å from the middle on that side, if the way from there has the same top. A barrier is the path's top over that landing, so it leaves out the energy to get away again afterwards. The binding energy is the free atom's and the empty sheet's, less that of the deepest minimum that counts, which needn't lie on the path. A height is over the sheet's middle plane, as that lies about the atom. The solid metal is bcc Mo.", "doubts": ["Some of these results are doubtful; see the notes after them."], "empty_sheet": {"cell": "Zr16S31", "unstrained_lattice_constant_A": 3.678, "faces_are_alike": false, "widest_straight_channel_radius_to_the_nuclei_A": 2.06, "cell_moment_muB": {"r²SCAN+rVV10": 0.0, "HSE06+rVV10": 0.0, "rev-vdW-DF2": 0.0, "RPBE": 0.0}, "highest_filled_and_lowest_empty_level_from_the_upper_vacuum_eV": {"r²SCAN+rVV10": [-5.3, -5.15], "HSE06+rVV10": [-5.33, -5.0]}, "about": "This is the lowest form that was found from starts near the plain cut. One whose atoms have hopped to other sites could be lower.", "largest_move_as_the_opening_relaxed_A": 0.44}, "free_atom_moment_muB": {"r²SCAN+rVV10": 6.0, "HSE06+rVV10": 6.0, "rev-vdW-DF2": 6.0, "RPBE": 6.0}, "outcome": "In r²SCAN+rVV10 the cell's moment is 0 μB at the upper landing and 2 at the top, so the barrier assumes that the spin changes freely on the way.", "energies": {"barrier_from_above_eV": {"r²SCAN+rVV10": 1.88, "HSE06+rVV10": 1.97, "rev-vdW-DF2": 1.6, "RPBE": 1.61}, "barrier_from_below_eV": {"r²SCAN+rVV10": 2.67, "HSE06+rVV10": 2.9, "rev-vdW-DF2": 2.27, "RPBE": 2.27}, "binding_energy_eV": {"r²SCAN+rVV10": 3.98, "HSE06+rVV10": 4.15, "rev-vdW-DF2": 4.66, "RPBE": 3.66}, "top_over_the_free_atom_eV": {"r²SCAN+rVV10": -1.31, "HSE06+rVV10": -1.26, "rev-vdW-DF2": -2.39, "RPBE": -1.39}, "deepest_minimum_over_the_solid_metal_eV": {"r²SCAN+rVV10": 2.01}, "top_over_the_solid_metal_eV": {"r²SCAN+rVV10": 4.68}, "deepest_minimum_over_an_adatom_on_the_perfect_sheet_eV": {"r²SCAN+rVV10": -0.42, "HSE06+rVV10": -0.64, "rev-vdW-DF2": -0.04, "RPBE": -0.03}, "top_over_an_adatom_on_the_perfect_sheet_eV": {"r²SCAN+rVV10": 2.26, "HSE06+rVV10": 2.25, "rev-vdW-DF2": 2.22, "RPBE": 2.24}}, "agreement": {"barrier_from_above": "The 4 functionals span 0.37 eV (20% of r²SCAN+rVV10's value), and agree on the sign.", "binding_energy": "The 4 functionals span 1.00 eV (25% of r²SCAN+rVV10's value), and agree on the sign.", "top_over_the_free_atom": "The 4 functionals span 1.13 eV (86% of r²SCAN+rVV10's value), and agree on the sign."}, "rates": {"about": "log₁₀ of the passages a second of an atom at the upper landing, by Arrhenius's law with an assumed, and not calculated, attempt frequency of 10¹³ per second. It leaves out getting away on the far side, and the atom's leaving by easier ways.", "at_100_C": {"r²SCAN+rVV10": -12.4, "HSE06+rVV10": -13.6, "rev-vdW-DF2": -8.6, "RPBE": -8.7, "spread_in_decades": 5.0}, "at_400_C": {"r²SCAN+rVV10": -1.1, "HSE06+rVV10": -1.7, "rev-vdW-DF2": 1.0, "RPBE": 0.9, "spread_in_decades": 2.8}}, "landing_from_above": {"height_A": 2.06, "nearest_neighbours_A": {"S": [2.33, 2.33], "Zr": [2.83, 2.83, 3.01]}, "guest_hirshfeld_moment_muB": 0.21, "guest_bader_charge_e": 0.16, "largest_move_of_a_sheet_atom_A": 0.48, "cell_moment_muB": {"r²SCAN+rVV10": 0.0, "HSE06+rVV10": 0.0, "rev-vdW-DF2": 0.0, "RPBE": 0.0}, "highest_filled_and_lowest_empty_level_from_the_upper_vacuum_eV": {"r²SCAN+rVV10": [-5.52, -4.81], "HSE06+rVV10": [-5.68, -4.65]}}, "landing_from_below": {"height_A": -1.92, "nearest_neighbours_A": {"S": [2.33, 2.33, 2.33], "Zr": [2.89, 2.89, 2.89]}, "guest_hirshfeld_moment_muB": 1.43, "guest_bader_charge_e": 0.39, "largest_move_of_a_sheet_atom_A": 0.28, "cell_moment_muB": {"r²SCAN+rVV10": 2.0, "HSE06+rVV10": 2.0, "rev-vdW-DF2": 2.0, "RPBE": 2.0}, "highest_filled_and_lowest_empty_level_from_the_upper_vacuum_eV": {"r²SCAN+rVV10": [-5.5, -5.25], "HSE06+rVV10": [-5.8, -5.11]}}, "top_of_the_path": {"height_A": -0.58, "nearest_neighbours_A": {"S": [2.23, 2.4, 2.57], "Zr": [2.59, 2.62, 2.95]}, "guest_hirshfeld_moment_muB": 0.41, "guest_bader_charge_e": 0.32, "sheet_bonds_opened": ["S–Zr from 2.54 to 3.43 Å", "S–Zr from 2.54 to 4.14 Å"], "largest_move_of_a_sheet_atom_A": 1.23, "cell_moment_muB": {"r²SCAN+rVV10": 2.0, "HSE06+rVV10": 2.0, "rev-vdW-DF2": 2.0, "RPBE": 2.0}, "about_the_moments": "On the finer k-mesh r²SCAN+rVV10 gives the cell 1.33 μB, so these moments, and the splitting of any levels, come partly from the coarser one.", "highest_filled_and_lowest_empty_level_from_the_upper_vacuum_eV": {"r²SCAN+rVV10": [-5.22, -5.06], "HSE06+rVV10": [-5.29, -4.92]}, "energy_of_bending_the_sheet_alone_eV": 4.24}, "path": {"about": "From above to below, in r²SCAN+rVV10, without the finer mesh. Energies count from the landing from above, and the images' include the smearing's entropy.", "steps": [{"minimum_eV": 0.0, "height_A": 2.06, "nearest_neighbours_A": {"S": [2.33, 2.33], "Zr": [2.83, 2.83, 3.01]}}, {"hop": "climbed", "top_eV": 0.63, "images_height_A": [2.06, 1.99, 1.57, 1.29, 1.23], "images_eV": [0.0, 0.21, 0.63, 0.19, 0.13], "images_cell_moment_muB": [0.0, 0.0, 0.0, 2.0, 2.0]}, {"minimum_eV": 0.13, "height_A": 1.23, "nearest_neighbours_A": {"S": [2.38, 2.38, 2.47], "Zr": [2.82, 2.82, 2.88]}}, {"hop": "climbed", "top_eV": 1.29, "images_height_A": [1.23, 1.03, 1.23, 1.32, 1.2, 0.95], "images_eV": [0.13, 1.29, 0.78, 0.27, 1.0, 0.96], "images_cell_moment_muB": [2.0, 2.0, 2.0, 2.0, 2.0, 2.0], "its_dips_relaxed": [{"minimum_eV": 0.25, "height_A": 1.31, "nearest_neighbours_A": {"S": [2.32, 2.35, 2.38, 2.52], "Zr": [2.76, 2.83, 2.88]}}]}, {"minimum_eV": 0.96, "height_A": 0.95, "nearest_neighbours_A": {"S": [2.39, 2.39, 2.43, 2.43], "Zr": [2.83, 2.88, 2.93]}}, {"hop": "climbed", "top_eV": 0.99, "images_height_A": [0.95, 1.06, 1.17, 1.26, 1.32, 1.32, 1.31], "images_eV": [0.96, 0.95, 0.99, 0.84, 0.44, 0.31, 0.24], "images_cell_moment_muB": [2.0, 0.0, 0.0, 0.0, 0.0, 0.0, 0.0]}, {"minimum_eV": 0.24, "height_A": 1.31, "nearest_neighbours_A": {"S": [2.32, 2.35, 2.38, 2.52], "Zr": [2.76, 2.83, 2.88]}}, {"hop": "climbed", "top_eV": 1.74, "images_height_A": [1.31, 1.21, 0.92, 0.56, -0.58, -1.06, -1.16, -1.1, -0.78], "images_eV": [0.24, 0.96, 0.95, 1.35, 1.74, 0.89, 0.97, 1.18, 1.26], "images_cell_moment_muB": [0.0, 0.0, 0.0, 0.0, 2.0, 0.0, 0.0, 2.0, 2.0], "its_dips_relaxed": [{"minimum_eV": 0.34, "height_A": -0.93, "nearest_neighbours_A": {"S": [2.35, 2.38, 2.5, 2.69], "Zr": [2.56, 2.88, 3.04, 3.39]}}]}, {"minimum_eV": 1.26, "height_A": -0.78, "nearest_neighbours_A": {"S": [2.32, 2.48, 2.48, 2.64], "Zr": [2.74, 2.85, 3.3, 3.4]}}, {"hop": "climbed", "top_eV": 1.62, "images_height_A": [-0.78, -1.15, -1.6, -1.81, -1.9], "images_eV": [1.26, 1.62, 0.55, -0.34, -0.61], "images_cell_moment_muB": [2.0, 2.0, 0.0, 2.0, 2.0]}, {"minimum_eV": -0.68, "height_A": -1.92, "nearest_neighbours_A": {"S": [2.33, 2.33, 2.33], "Zr": [2.89, 2.89, 2.89]}}], "crosses_this_far_from_the_axis_A": 1.1, "higher_paths_tops_eV": [1.95, 1.95]}, "structures": {"about": "Cartesian positions in Å, from r²SCAN+rVV10, of the guest and of 24 of the sheet's atoms about its way.", "cell": [[14.714, 0.0, 0.0], [-7.357, 12.742, 0.0], [0.0, 0.0, 17.0]], "empty": ["Zr -2.12 1.22 -0.30", "S -1.79 -1.03 -1.42", "Zr -3.71 4.32 0.07", "S -1.84 3.08 1.37", "S -3.85 2.22 -1.59", "Zr 1.88 -5.37 0.07", "Zr 0.00 -2.44 -0.30", "S 1.75 -3.13 1.37", "S 0.00 -4.44 -1.59", "Zr 2.12 1.22 -0.30", "S 3.59 0.05 1.37", "S 1.79 -1.03 -1.42", "Zr 0.00 4.25 0.01", "S 1.84 3.08 1.37", "S 0.00 2.06 -1.42", "Zr 3.68 -2.12 0.01", "S 3.85 2.22 -1.59", "Zr -5.59 1.06 0.07", "S -3.59 0.05 1.37", "S -5.53 -1.05 -1.41", "Zr -1.88 -5.37 0.07", "Zr -3.68 -2.12 0.01", "S -1.75 -3.13 1.37", "S -3.68 -4.26 -1.41"], "landing_from_above": ["Mo -1.50 -0.87 1.80", "Zr -1.87 0.93 -0.36", "S -1.98 -1.14 -1.85", "Zr -3.68 4.21 0.07", "S -1.79 2.96 1.35", "S -3.80 2.18 -1.52", "Zr 1.81 -5.29 0.07", "Zr -0.13 -2.08 -0.36", "S 1.67 -3.03 1.35", "S -0.01 -4.38 -1.53", "Zr 2.00 1.16 -0.22", "S 3.57 0.03 1.42", "S 1.87 -1.02 -1.52", "Zr -0.02 4.22 0.01", "S 1.81 3.07 1.42", "S 0.05 2.13 -1.52", "Zr 3.64 -2.13 0.01", "S 3.79 2.19 -1.45", "Zr -5.47 1.04 -0.02", "S -3.60 0.08 1.41", "S -5.56 -1.08 -1.42", "Zr -1.83 -5.26 -0.02", "Zr -3.60 -2.08 0.01", "S -1.73 -3.16 1.41", "S -3.71 -4.27 -1.42"], "landing_from_below": ["Mo 0.00 0.00 -2.07", "Zr -1.97 1.14 -0.28", "S -1.98 -1.14 -1.60", "Zr -3.67 4.28 0.06", "S -1.83 3.07 1.39", "S -3.79 2.19 -1.54", "Zr 1.87 -5.32 0.06", "Zr 0.00 -2.27 -0.28", "S 1.74 -3.12 1.39", "S 0.00 -4.37 -1.54", "Zr 1.97 1.14 -0.28", "S 3.57 0.05 1.39", "S 1.97 -1.14 -1.60", "Zr 0.00 4.20 -0.02", "S 1.83 3.07 1.39", "S 0.00 2.28 -1.60", "Zr 3.63 -2.10 -0.02", "S 3.79 2.19 -1.54", "Zr -5.54 1.04 0.06", "S -3.57 0.05 1.39", "S -5.57 -1.05 -1.39", "Zr -1.87 -5.32 0.06", "Zr -3.63 -2.10 -0.02", "S -1.74 -3.12 1.39", "S -3.69 -4.30 -1.39"], "top_of_the_path": ["Mo -1.00 -0.75 -0.80", "Zr -1.90 1.70 -0.93", "S -2.39 -1.33 -2.45", "Zr -3.72 4.40 -0.03", "S -1.74 3.13 1.07", "S -4.05 2.44 -1.83", "Zr 1.82 -5.38 0.42", "Zr -0.10 -2.62 0.75", "S 2.03 -3.27 1.95", "S -0.02 -4.31 -1.04", "Zr 1.91 1.27 -0.30", "S 3.52 0.16 1.43", "S 1.37 -1.13 -0.92", "Zr 0.03 4.44 -0.27", "S 1.70 3.13 1.31", "S 0.26 2.43 -1.91", "Zr 3.66 -2.16 0.29", "S 3.82 2.14 -1.49", "Zr -5.39 1.06 -0.16", "S -2.92 0.03 0.71", "S -5.55 -1.07 -1.52", "Zr -1.87 -5.46 0.30", "Zr -3.50 -2.24 -0.35", "S -2.19 -3.40 1.73", "S -3.52 -4.52 -1.43"]}, "notes_on_the_results": {"doubts": ["The top is a crossing of two electronic states, and not a smooth saddle. Other functionals would put that crossing elsewhere, so their single points there are probably too low."]}, "run_times": ["relaxation with r²SCAN+rVV10 in our DFT code (3 atoms): 7 s on 8 vCPUs (AMD EPYC).", "starting structures, relaxed by the learned potential PET-MAD-S 1.6 (47 atoms): 32 s on 4 vCPUs (AMD EPYC).", "r²SCAN+rVV10 relaxations in our DFT code, with searches for lower electronic states, 27 runs (47 to 48 atoms): 45 to 589 s each on 16 vCPUs (AMD EPYC, Intel Xeon).", "a search for resting places and paths, by the learned potential PET-MAD-S 1.6 (48 atoms): 510 s on 8 vCPUs (Intel Xeon).", "r²SCAN+rVV10 climbing elastic band in our DFT code, with a search for lower electronic states at its top, 9 runs (48 atoms): 529 to 2,438 s each on 16 vCPUs (AMD EPYC, Intel Xeon).", "single points in our DFT code, with searches for lower electronic states, by r²SCAN+rVV10, rev-vdW-DF2, RPBE, 6 runs (1 to 48 atoms): 29 to 574 s each on 16 vCPUs (AMD EPYC, AMD EPYC 9755, Intel Xeon).", "HSE06+rVV10 single point in our DFT code, started from r²SCAN+rVV10's, with searches for lower electronic states, 5 runs (1 to 48 atoms): 16 to 34 s each on one H200.", "single points in our DFT code, with searches for lower electronic states, by r²SCAN+rVV10 (47 atoms): 130 s on 16 vCPUs (Intel Xeon).", "r²SCAN+rVV10 relaxation of the solid metal in our DFT code (1 atoms): 9 s on 8 vCPUs (AMD EPYC)."]}